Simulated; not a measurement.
{"formula": "Ti2Ir2BiAs", "space_group": "Pm", "property": "Mössbauer parameters", "of": {"nucleus": "193Ir"}, "method": {"name": "r²SCAN", "program": "dft", "known_error": "These runs use's own PAW data, which differ from the ground state's."}, "notes": ["Spin–orbit coupling is left out, which can move the gradients at and beside Ir and Bi. In our tests it moved some heavy elements' by next to nothing, and Bi's in Bi₂Se₃ by over half.", "The remaining notes are on the crystal's structure and ground state.", "With spin–orbit coupling a gap in r²SCAN is usually too narrow, so it needn't be nearer the real one than the gap without."], "caution": "The crystal's structure or ground state is in some doubt; see the notes after the results.", "values": {"sites": {"Ir1": {"isomer_shift_mm_per_s": 0.57, "quadrupole_splitting_mm_per_s": 0.72, "Vzz_1e21_V_per_m2": 4.5, "asymmetry": 0.53, "Vzz_axis": "along its bonds to Bi and Ti"}, "Ir2": {"isomer_shift_mm_per_s": 0.57, "quadrupole_splitting_mm_per_s": 0.67, "Vzz_1e21_V_per_m2": 4.01, "asymmetry": 0.72, "Vzz_axis": "along c (along its bonds to Bi and Ti)"}, "Ir3": {"isomer_shift_mm_per_s": 0.53, "quadrupole_splitting_mm_per_s": -1.02, "Vzz_1e21_V_per_m2": -6.14, "asymmetry": 0.69, "Vzz_axis": "along b"}, "Ir4": {"isomer_shift_mm_per_s": 0.35, "quadrupole_splitting_mm_per_s": 0.52, "Vzz_1e21_V_per_m2": 3.37, "asymmetry": 0.01, "Vzz_axis": "along its bonds to Bi and Ti"}, "Ir5": {"isomer_shift_mm_per_s": 0.53, "quadrupole_splitting_mm_per_s": -0.12, "Vzz_1e21_V_per_m2": -0.78, "asymmetry": 0.49, "Vzz_axis": "at 41° to its shortest bond (to As)"}, "Ir6": {"isomer_shift_mm_per_s": 0.46, "quadrupole_splitting_mm_per_s": -1.11, "Vzz_1e21_V_per_m2": -6.59, "asymmetry": 0.75, "Vzz_axis": "at 14° to its shortest bond (to As)"}, "Ir7": {"isomer_shift_mm_per_s": 0.47, "quadrupole_splitting_mm_per_s": -0.9, "Vzz_1e21_V_per_m2": -5.51, "asymmetry": 0.61, "Vzz_axis": "along c (along its bonds to As and Ti)"}, "Ir8": {"isomer_shift_mm_per_s": 0.63, "quadrupole_splitting_mm_per_s": 0.74, "Vzz_1e21_V_per_m2": 4.7, "asymmetry": 0.35, "Vzz_axis": "along its bonds to Bi and Ti"}}, "mean_isomer_shift_mm_per_s": 0.51}, "structure": {"cell": {"a": 10.539, "b": 4.289, "c": 10.606, "beta": 109.55}, "sites": [["Ti", "1a", 0, 0, 0], ["Ti", "1a", 0.2403, 0, 0.7553], ["Ti", "1a", 0.489, 0, 0.5099], ["Ti", "1a", 0.748, 0, 0.2739], ["Ti", "1b", 0.1194, 0.5, 0.3985], ["Ti", "1b", 0.3729, 0.5, 0.1353], ["Ti", "1b", 0.6128, 0.5, 0.8787], ["Ti", "1b", 0.8736, 0.5, 0.635], ["Ir", "1a", 0.0018, 0, 0.7563], ["Ir", "1a", 0.238, 0, 0.5174], ["Ir", "1a", 0.5071, 0, 0.2729], ["Ir", "1a", 0.7437, 0, 0.0078], ["Ir", "1b", 0.1239, 0.5, 0.1172], ["Ir", "1b", 0.3595, 0.5, 0.8732], ["Ir", "1b", 0.604, 0.5, 0.6242], ["Ir", "1b", 0.8728, 0.5, 0.4009], ["Bi", "1a", 0.2441, 0, 0.2622], ["Bi", "1a", 0.4926, 0, 0.0118], ["Bi", "1a", 0.7433, 0, 0.7555], ["Bi", "1b", 0.8746, 0.5, 0.1407], ["As", "1a", 0.9938, 0, 0.5134], ["As", "1b", 0.1202, 0.5, 0.8783], ["As", "1b", 0.3651, 0.5, 0.6342], ["As", "1b", 0.6203, 0.5, 0.39]], "relaxed_in": "r²SCAN", "starting_structure": "a calculated one from the Open Quantum Materials Database"}, "ground_state": {"method": "r²SCAN", "program": "dft", "energy_above_hull_meV_per_atom": 69, "magnetic_order": "none"}, "notes_on_the_results": {"notes": ["The parameters are for atoms at rest. Velocities are for the γ ray of 73 keV. The splitting has the sign of eQVzz, for the ground level's tabulated quadrupole moment Q of +751 mb (Stone, IAEA, INDC(NDS)-0833, 2021). A site's number counts its element's sites in the structure's order.", "By Löwdin's projections in the DFT code, Ir3's d orbitals hold 8.13 electrons, and dxy + dx²−y² − (dxz + dyz)/2 − dz² is 0.00, with z along the axis of Vzz; Ir6's d orbitals hold 8.15 electrons, and dxy + dx²−y² − (dxz + dyz)/2 − dz² is +0.01, with z along the axis of Vzz; Ir7's d orbitals hold 8.14 electrons, and dxy + dx²−y² − (dxz + dyz)/2 − dz² is 0.00, with z along the axis of Vzz. These counts move charge from anions to cations, so they compare only between sites with like neighbours, and to about 0.03 electron. A positive imbalance makes Vzz more positive, but uneven p orbitals, which aren't counted, often outweigh it.", "The isomer shift is against Ir metal, from the density at the nucleus by a straight line that is fitted to the measured shifts of 7 sites. So few sites make the known error itself unsure, and five of them are complex ions, which we calculated in salts of our own choice.", "The remaining notes are on the crystal's structure and ground state.", "The ground state's band edges weren't searched for again with spin–orbit coupling, so its gap with that may be too wide.", "Spin–orbit coupling narrows the gap in r²SCAN little, if at all. In our tests on such compounds of Pb, Bi or Po, that gap was typically 20 to 30% narrower than HSE06's, which may itself be too wide."]}, "run_times": {"this_property": ["r²SCAN single point with electric field gradients (24 atoms, 84 k-points): 85 s on 4 vCPUs (Intel Xeon).", "r²SCAN single point (24 atoms, 84 k-points): 53 s on 16 vCPUs (Intel Xeon).", "Together these used 20 vCPU-minutes."]}}